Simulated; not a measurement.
{"formula": "LaCr4Am3O12", "space_group": "Pm", "property": "relaxed structure and formation energy", "method": {"name": "r²SCAN+U (U = 1 eV on Cr)", "program": "dft", "known_error": "On oxides and halides with a U in our tests, it missed measured formation enthalpies by 0.03 eV per atom and volumes by 1% on average."}, "notes": ["DFT took every step of the relaxation. No distortion of lower symmetry was looked for, except any that an order of spins or orbitals brings, so the crystal may be unstable against one.", "The values with spin–orbit coupling rest on a further run, with no atom moved and the spins started along c. All the others leave it out. With Pa to Cm we haven't tested the coupling's effect on the formation energy against measurement, and it can differ much between functionals and between programs.", "The hull is built from a list of measured and predicted phases of these elements, in the same method. Most of those were relaxed by a learned potential and then loosely by DFT, which in a few left the potential's cell as it was.", "The energies of the metals with a U, and of O₂, F₂ and Cl₂, each have a shift that is fitted to measured formation enthalpies.", "The density takes Am's mass number as 243.", "A label such as Cr1 counts that element's sites, in the structure's order.", "Our list of phases has no other structure of this formula, so none was compared.", "Nearly all the compounds of Am from which the hull is built are copies of like elements' compounds, so a missing competing phase is likelier than usual.", "A partly filled 5f shell has several states in r²SCAN, and a calculation can end in one that is up to 0.1 eV per atom above the lowest, with another gap and another ranking of the magnetic orders. In our tests against measurement, r²SCAN bound trivalent americium too weakly, by about 0.8 eV for each Am atom, and tetravalent by 0.4. So it can make americium divalent where it really isn't.", "The moments on americium are the spins alone, without the orbital moment. In trivalent americium, the usual kind, the orbital moment cancels the spin, so americium may really have no moment.", "Americium has no stable isotope, so this crystal is radioactive.", "r²SCAN+U can choose the wrong magnetic order, or give one to a crystal that really has none."], "caution": "Some of these results are doubtful; see the notes after them.", "values": {"formation_energy_eV_per_atom": -2.97, "energy_above_hull_meV_per_atom": 3, "band_gap_eV": 0.36, "gap_is_direct": false, "least_direct_gap_eV": 0.41, "density_g_per_cm3": 9.13, "volume_Å3_per_atom": 11.53, "magnetic_order": "ferrimagnetic", "kind_of_order_is_decided_in_this_method": true, "net_moment_μB_per_formula_unit": 18.0, "formation_energy_with_spin_orbit_eV_per_atom": -2.99, "band_gap_with_spin_orbit_eV": 0.27, "dimensions_of_bonding": 3, "is_polar": true, "nearest_neighbours_Å": {"Cr–O": 1.97, "Am–O": 2.36, "La–O": 2.4}, "neighbours": {"La": "10 O at 2.40 to 3.03 Å [2 more O at 3.30 Å]", "Cr1 and Cr2": "6 O at 1.97 to 1.99 Å [CrO₆ octahedron]", "Am1, Am2 and Am3": "10 O at 2.36 to 3.11 Å [2 more O at 3.27 to 3.33 Å]", "O1": "2 Cr at 1.99 Å (158° apart), 1 Am at 2.36 Å and 2 La at 2.53 and 3.00 Å", "O2": "2 Cr at 1.98 Å (161° apart), 2 La at 2.43 and 3.03 Å and 2 Am at 2.48 and 3.03 Å", "O3 and O4": "2 Cr at 1.97 Å (157° apart) and 4 Am (2 at 2.36 to 2.49 and 2 at 3.03 to 3.11 Å)", "O5": "2 Cr at 1.98 Å (152° apart), 2 Am at 2.36 and 2.74 Å and 1 La at 2.65 Å", "O6": "2 Cr at 1.99 Å (153° apart) and 3 Am (1 at 2.36, 1 at 2.61 and 1 at 2.75 Å)", "O7": "2 Cr at 1.99 Å (152° apart), 2 Am at 2.36 and 2.61 Å and 1 La at 2.76 Å", "O8": "2 Cr at 1.97 Å (154° apart), 1 La at 2.40 Å and 2 Am at 2.59 and 2.76 Å"}, "shortest_distances_of_other_pairs_Å": {"Cr–Am": 3.19, "La–Cr": 3.21, "La–Am": 3.82, "Am–Am": 3.83, "Cr–Cr": 3.84}, "lowest_mixture_of_other_formulas": [{"formula": "CrAmO3", "space_group": "Pnma", "share_of_atoms": 0.75, "formation_energy_eV_per_atom": -2.897, "structure_is_by_analogy": true}, {"formula": "LaCrO3", "space_group": "Pnma", "share_of_atoms": 0.25, "formation_energy_eV_per_atom": -3.199, "structure_is_from": "the Materials Project"}], "energy_above_that_mixture_meV_per_atom": 3}, "structure": {"cell": {"a": 5.433, "b": 7.762, "c": 5.468, "beta": 90.22}, "sites": [["La", "1a", 0.0063, 0, 0.0128], ["Cr", "2c", 0.0106, 0.2515, 0.5459], ["Cr", "2c", 0.5108, 0.2516, 0.0449], ["Am", "1a", 0.5128, 0, 0.5095], ["Am", "1b", 0.0123, 0.5, 0.0813], ["Am", "1b", 0.5085, 0.5, 0.5796], ["O", "1a", 0.081, 0, 0.5566], ["O", "1a", 0.4514, 0, 0.0603], ["O", "1b", 0.5811, 0.5, 0.0274], ["O", "1b", 0.941, 0.5, 0.5306], ["O", "2c", 0.2102, 0.2872, 0.8458], ["O", "2c", 0.3117, 0.2833, 0.3462], ["O", "2c", 0.7081, 0.2166, 0.7427], ["O", "2c", 0.8095, 0.2216, 0.2473]], "relaxed_in": "r²SCAN+U (U = 1 eV on Cr)", "before_relaxation": {"source": "a guess, made by putting other elements into another crystal's structure, with its cell estimated from like compounds, by learned potentials and a fit to DFT's volumes", "space_group": "Pm", "cell": {"a": 5.41, "b": 7.704, "c": 5.508, "beta": 90.05}, "sites": [["La", "1a", 0, 0, 0], ["Cr", "2c", 0.0092, 0.2518, 0.5459], ["Cr", "2c", 0.5108, 0.2525, 0.0436], ["Am", "1a", 0.5248, 0, 0.49], ["Am", "1b", 0.025, 0.5, 0.1013], ["Am", "1b", 0.4966, 0.5, 0.5979], ["O", "1a", 0.1069, 0, 0.5637], ["O", "1a", 0.4277, 0, 0.0736], ["O", "1b", 0.6089, 0.5, 0.013], ["O", "1b", 0.9128, 0.5, 0.5156], ["O", "2c", 0.2142, 0.3039, 0.839], ["O", "2c", 0.3039, 0.3028, 0.3373], ["O", "2c", 0.709, 0.2025, 0.7452], ["O", "2c", 0.8024, 0.2045, 0.2537]]}}, "notes_on_the_results": {"notes": ["Through its 10 O, La shares faces with 4 Cr and 2 Am, edges with 4 Cr and 4 Am, and corners with 4 La and 4 Am. Through its 6 O, each Cr shares faces with 1 La and 3 Am, edges with 1 La and 3 Am, and corners with 6 Cr (Cr–O–Cr 152 to 161°). Through its 10 O, Am1 shares faces with 2 La and 4 Cr, edges with 2 La, 4 Cr and 2 Am, and corners with 8 Am. Through its 10 O, Am2 shares faces with 4 Cr and 2 Am, edges with 2 La, 4 Cr and 2 Am, and corners with 8 Am. Through its 10 O, Am3 shares faces with 4 Cr and 2 Am, edges with 4 Cr and 4 Am, and corners with 4 La and 4 Am.", "The formation energy is relative to double hcp La, Cr's fitted energy, distorted double hcp Am (antiferromagnetic in r²SCAN, unlike the real metal) and O₂'s fitted energy.", "The relaxed crystal is itself among the listed phases, one built by analogy with a form of LaSm₃Cr₄O₁₂.", "Occupations of the d shells' natural orbitals, out of 1 for each spin, with U = 1 eV on Cr: Cr1, majority 0.98 × 3, 0.30 × 2 and minority 0.24 × 2, 0.11 × 2, 0.10; Cr2, majority 0.98 × 3, 0.30 × 2 and minority 0.24 × 2, 0.11 × 2, 0.10.", "The electrons with a U may settle in several states, and this is the lowest that a search found in this cell.", "The band gap is indirect, from Γ to the zone-boundary point k = (0.5, 0, −0.5). Both edges of the gap belong to the majority spin. The least direct gap within one spin lies at the zone-boundary point k = (0.5, 0, −0.5). r²SCAN puts the filled 5f levels of americium too high and the empty ones too low, so the real gap may be much wider than r²SCAN's, as it was by 1.5 to 2 eV in our tests of three dioxides. Here k is in the reciprocal axes of the conventional cell.", "Spin–orbit coupling changes the gap by at most a third, and on average narrows the direct gaps by under a third of the least one, so the bands are taken not to be inverted by it."]}, "run_times": {"relaxation_and_ground_state": ["r²SCAN+U single point, 4 runs (20 atoms, spin-polarised): from 1.8 min (24 k-points, light settings) to 5.2 min (36 k-points) on 4 vCPUs (Intel Xeon), summing to 14 min.", "r²SCAN+U single point, 65 runs (spin-polarised): from 34 s (20 atoms, 60 k-points, light settings) to 3.0 min (20 atoms, 180 k-points) on 16 vCPUs (Intel Xeon), summing to 76 min.", "r²SCAN+U search for the lowest filling of the orbitals, 2 runs (20 atoms, 12 k-points, spin-polarised, light settings): 86 s to 2.9 min each on 4 vCPUs (Intel Xeon).", "r²SCAN+U relaxation, 3 runs (20 atoms, 90 k-points, spin-polarised): from 5.5 min (7 steps) to 8.1 min (9 steps) on 16 vCPUs (Intel Xeon), summing to 21 min.", "r²SCAN+U single point with band energies, 4 runs (20 atoms, spin-polarised): from 75 s (60 k-points, bands at 18 k-points) to 4.8 min (180 k-points, bands at 30 k-points) on 16 vCPUs (Intel Xeon), summing to 13 min.", "r²SCAN+U+SOC single point with band energies, 2 runs (20 atoms, 60 k-points): 8.0 min (bands at 18 k-points) and 43 min (with a search for the band edges over many further k-points) on 16 vCPUs (Intel Xeon).", "Together these used 44 vCPU-hours."]}}